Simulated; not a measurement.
{"formula": "RbTmSeS", "space_group": "R3m", "property": "refractive index and optical absorption", "method": {"name": "r²SCAN+rVV10 by independent particles, moved to HSE06's gap, without excitons, local fields, phonons or spin–orbit coupling", "program": "our DFT code", "known_error": "We have no test with 4f electrons held in the core, and in our tests on 54 other crystals with direct gaps over 1.2 eV, it missed the refractive index measured below the gap by 3% on average."}, "notes": ["The 4f electrons of Tm are held in the core, so every transition from or to them is missing, and the real crystal can absorb light below these onsets.", "The onsets share the error of HSE06's gap. In our tests on six semiconductors with 4f electrons in the core, HSE06's gap was narrower than the measured one, mostly an edge of absorption, by 0.35 eV on average and by up to 0.6.", "Coordinates of k are in the reciprocal axes of the conventional cell.", "The remaining notes are on the crystal's structure and ground state.", "Tm is calculated as trivalent, with its 4f electrons held in the core, so their moment and levels are left out. Its PAW file is pslibrary's, regenerated with an added f projector that was set by agreement with VASP.", "Tm's empty 4f level may really lie below the conduction band, and narrow the gap.", "The gap in r²SCAN+rVV10 is usually too narrow, unless a real 4f level lies inside it."], "values": {"refractive_index_at_long_wavelengths": 2.2, "electronic_permittivity": 4.86, "refractive_index_at_589_nm": 2.32, "refractive_index_at_589_nm_by_polarisation": {"across c": 2.35, "along c": 2.24}, "birefringence_at_long_wavelengths": 0.086, "birefringence_at_589_nm": 0.115, "abbe_number": 14, "onset_of_direct_absorption_at_1_per_μm_eV": 3.76, "onset_above_band_gap_eV": 0.88, "onset_of_direct_absorption_at_10_per_μm_eV": 3.86, "direct_absorption_at_589_nm_per_μm": 0, "efficiency_of_an_ideal_solar_cell_0.5_μm_thick_by_direct_absorption_percent": 0.3}, "structure": {"cell": {"a": 4.054, "c": 23.242}, "sites": [["Rb", "3a", 0, 0, 0], ["Tm", "3a", 0, 0, 0.4948], ["Se", "3a", 0, 0, 0.2294], ["S", "3a", 0, 0, 0.7674]], "relaxed_in": "r²SCAN+rVV10", "starting_structure": "a calculated one from the Open Quantum Materials Database"}, "ground_state": {"method": "r²SCAN+rVV10", "program": "our DFT code", "energy_above_hull_meV_per_atom": 5, "magnetic_order_without_4f_moments": "none"}, "notes_on_the_results": {"notes": ["Every transition is moved up by 0.59 eV, which makes the least direct gap 3.76 eV, as in HSE06. The band gap in HSE06 is 2.88 eV, and without phonons nothing is absorbed between the two.", "The transition across r²SCAN+rVV10's least direct gap, at the zone-boundary point k = (0, 0.5, 1), is allowed: its Kane energy 2|p|²/m is 2.08 eV, as a mean over polarisations (3.1 across c and 0.00 along c). Another strong transition lies only 0.13 eV higher, and isn't counted.", "Some polarisation reaches 1 per μm at 3.76 eV, and at 3.84 eV all of them do, a spread of 0.08 eV. By axis, it is first reached at 3.76 eV across c and 3.84 eV along c.", "Up to 11 eV, the mean ε₂, smoothed by 0.1 eV, has peaks of 7.3 at 4.4 eV, 7.2 at 7.0 eV and 7.6 at 8.0 eV.", "Sunlight (AM1.5G) offers 2.5 mA/cm² above the band gap of 2.88 eV, of which a film 500 nm thick on a mirror, with no reflection at its front, absorbs 0.1 by direct transitions. With only the radiative loss of a perfect absorber with that gap, a film's efficiency would be 0.3%. With so indirect a gap a real film also absorbs with a phonon's help, as silicon does, and could be far more efficient."]}, "run_times": {"this_property": ["Our DFT code, HSE06 single point with band energies (4 atoms, 100 k-points, bands at 2 k-points): 35 s on 16 vCPUs (Intel Xeon).", "Our DFT code, r²SCAN+rVV10 single point with independent-particle optics (4 atoms, 196 k-points, 47 bands, k·p interpolation between the k-points): 19 s on 4 vCPUs (Intel Xeon).", "Our DFT code, r²SCAN+rVV10 single point with independent-particle optics (4 atoms, 196 k-points, 1 k-point for the optics, 15 empty bands): 23 s on 4 vCPUs (Intel Xeon).", "Together these used 12 vCPU-minutes."]}}